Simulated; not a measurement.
{"formula": "Sr2ZnSbP", "space_group": "P2_1/m", "property": "point defect", "of": {"defect": "O on P's site"}, "method": {"name": "r²SCAN+rVV10 supercell at one k-point, searched from several starting structures in PBEsol, corrected for its size, and set against HSE06's band edges", "program": "VASP 6.6.1, with our DFT code for the band edges and the permittivity, and pydefect 0.10.1 for the correction"}, "notes": ["Charges from +1 to −1 were calculated, in a supercell of 50 atoms whose images lie 11.1 Å apart. There, at one mean-value k-point, away from Γ, VASP relaxed ten defect structures with PBEsol, and then, with r²SCAN+rVV10, the best at each charge that the defect held. A relaxation stops, often at its first step in the second functional, once it is predicted to gain under 4 meV more in the first or 8 meV in the second, and that gain is counted. One that runs out of steps may have up to 50 meV left. The size correction (after Kumagai and Oba) uses a static permittivity of 12.8 to 18.1 by axis.", "O₂ is taken as no richer than at 1000 K and 1 bar, and all else is at 0 K.", "The remaining notes are on the crystal's structure and ground state.", "Without spin–orbit coupling, a narrow gap in r²SCAN+rVV10 of a compound of Sb, Te, Hg or Tl can be too wide as well as too narrow."], "caution": "Some of these results are doubtful; see the notes after them.", "values": {"host_band_gap_eV": 0.99, "stable_charges": [1, 0, -1], "transition_levels": [{"charges": "+1/0", "above_valence_band_eV": 0.62, "below_conduction_band_eV": 0.38}, {"charges": "0/-1", "above_valence_band_eV": 0.84, "below_conduction_band_eV": 0.16}], "formation_energy_with_fermi_level_at_valence_band_top_eV": {"+1": 0.91, "0": 1.53, "-1": 2.36}, "formation_energy_with_fermi_level_in_mid_gap_eV": 1.41, "growth_for_these_energies": {"favours_the_defect": "most", "chemical_potentials_from_elements_at_0_K_eV": {"O": -4.88, "P": -1.21}, "in_equilibrium_with": ["the phases into which the crystal would decompose, in its place", "solid Sr₂ZnP₂ from Alexandria", "solid Sr₂ZnSb₂ (structure by analogy)", "solid Sr₄Zn₅₁ from the Materials Project", "solid Sr₄Sb₂O from the Materials Project", "solid SrZn₂P₂ from the Materials Project"]}, "unpaired_electrons": {"+1": 0, "0": 1, "-1": 0}, "capture_of_a_carrier": {"charge_before": 0, "captures": "hole", "zero_phonon_line_eV": 0.62, "relaxation_energy_eV": 0.4, "mean_phonon_energy_meV": 23, "huang_rhys_factor": 17.2, "classical_barrier_to_nonradiative_capture_eV": 0.03, "emission_peak_if_radiative_eV": null, "emission_width_at_300_K_eV": null}}, "structure": {"cell": {"a": 7.528, "b": 4.423, "c": 9.309, "beta": 106.76}, "sites": [["Sr", "2e", 0.1894, 0.25, 0.3951], ["Sr", "2e", 0.2263, 0.25, 0.9698], ["Zn", "2e", 0.5143, 0.25, 0.7379], ["Sb", "2e", 0.6901, 0.25, 0.3018], ["P", "2e", 0.8259, 0.25, 0.8234]], "relaxed_in": "r²SCAN+rVV10", "starting_structure": "a calculated one from the Alexandria database"}, "ground_state": {"method": "r²SCAN+rVV10", "program": "our DFT code", "energy_above_hull_meV_per_atom": 9, "magnetic_order": "none"}, "notes_on_the_results": {"notes": ["Aligned by the mean electrostatic potential, HSE06's valence-band top lies 0.22 eV below r²SCAN+rVV10's, and its conduction-band bottom 0.13 eV above r²SCAN+rVV10's, whose gap is 0.65 eV with the supercell's settings. These values leave out spin–orbit coupling, which narrows the ground state's gap by 0.03 eV. Unless it is said below, a deep level stays put while those edges move, so its depth changes by that edge's shift.", "At a charge of +1, it has 1 Zn at 1.95 Å and 3 Sr at 2.53 to 2.57 Å, where P had 1 Zn at 2.25 Å and 5 Sr at 2.93 to 3.03 Å (of which 2 Sr are now 3.45 Å away), and lies 0.4 Å off the site. At a charge of 0, with one unpaired electron and 33% of the atoms' spin on one Zn, it has 1 Zn at 2.01 Å and 3 Sr at 2.49 Å, where P had 1 Zn at 2.25 Å and 5 Sr at 2.93 to 3.03 Å (of which 2 Sr are now 3.50 to 3.53 Å away), and lies 0.5 Å off the site. At a charge of −1, it has 1 Zn at 2.13 Å and 3 Sr at 2.39 to 2.44 Å, where P had 1 Zn at 2.25 Å and 5 Sr at 2.93 to 3.03 Å (of which 2 Sr are now 3.72 Å away), and lies 0.7 Å off the site, and one Zn atom has moved 0.8 Å towards the defect's site.", "These energies put the crystal 9 meV per atom above its competing phases of other formulas, which is within the functional's error, so it is taken as level with them, which narrows the chemical potentials' range or fixes them.", "At a charge of 0 the defect can capture a hole from the valence-band top, which frees 0.62 eV. The atoms then move, by 3.8 amu^½ Å in mass-weighted distance, and give 0.40 eV to phonons, so the emission peaks at 0.21 eV. Of that relaxation, 0.07 eV is the correction for the cell's size, mostly for the ions' polarisation beyond it. The motion and its forces are only those within the cell. By the forces that set off that motion, the phonons' mean energy is 23 meV, and so the Huang–Rhys factor is 17. That makes the band 0.23 eV wide at half its height in the cold, and 0.35 eV at 300 K. The two states' parabolas cross 0.03 eV up, which is the classical barrier to capture without light. Any error in HSE06's gap passes into these energies. Stiff modes rule the phonons' mean energy, so the Huang–Rhys factor is a lower bound. By these energies so much of what the capture frees goes to phonons that it would hardly give light, so its peak and width are only for information. In our tests in GaN, this method's emission peaks were 0.15 to 0.9 eV too low.", "The charge 0 is stable by only 0.11 eV, which is within this method's error, so it may not be stable at all. Only the nearest neighbours are listed, so longer bonds may be left out."], "on_the_method": {"known_error": "Twenty donors' levels were 0.15 eV from measured ones on average, but the seven deeper than 0.1 eV were 0.4 off and the worst 1.4; formation energies were 0.5 eV off for Schottky and Frenkel pairs, nearly all in halides, and a like calculation of neutral oxygen vacancies was 0.8 eV off."}}, "run_times": {"this_property": ["Our DFT code, r²SCAN single point, 2 runs (10 atoms): 16 s (36 k-points) and 20 s (140 k-points) on 4 vCPUs (AMD EPYC).", "Our DFT code, r²SCAN single point with band energies (10 atoms, 72 k-points, bands at 134 k-points): 14 s on 16 vCPUs (AMD EPYC).", "Our DFT code, r²SCAN single point with band energies, 2 runs (10 atoms, 72 k-points): 12 s (bands at 16 k-points) and 14 s (bands at 15 k-points) on 4 vCPUs (AMD EPYC).", "Our DFT code, HSE06 single point with band energies (10 atoms, 48 k-points, bands at 1 k-point): 1.7 min on 16 vCPUs (Intel Xeon).", "Our DFT code, r²SCAN single point with band energies (10 atoms, 72 k-points, bands at 4 k-points): 16 s on 4 vCPUs (Intel Xeon).", "Our DFT code, r²SCAN DFPT Γ-point phonons, permittivity and Born charges with their ground state (10 atoms, 72 k-points, 216-point k-mesh for the density and further k-points of its own for the field's response): 2.6 min on 16 vCPUs (Intel Xeon).", "pydefect, finite-size charge corrections, 11 runs: 1 to 2 s each on 4 vCPUs (AMD EPYC), summing to 15 s.", "Its runs, timed or not, include those on the perfect crystal, and any on an element, but not those behind its hull of competing phases."]}}